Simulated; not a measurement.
{"formula": "BaTiO3", "space_group": "Pm-3m", "property": "the elastic constants, and the bulk, shear and Young's moduli, in a hybrid", "method": {"name": "small strains in a hybrid, starting from the crystal as relaxed in HSEsol", "program": "dft", "run_in": "HSEsol", "as_run": ["The DFT code strained the relaxed crystal in HSEsol. Its stresses are corrected for a coarse k-mesh by runs of r²SCAN."], "in_general": "The crystal is strained slightly along each independent direction, in the hybrid that relaxed it and its own magnetic order. Each cell's atoms are relaxed on a coarse k-mesh, and r²SCAN's change of stress on a fine one corrects for that, except in a magnetic or correlated insulator, or where a strain nearly closes r²SCAN's gap. The moduli are Hill's means at 0 K. The DFT code relaxes the crystal and each strained cell's atoms, and gives the stresses. Our own scripts combine them and fit the constants."}, "notes": ["The DFT code strained the relaxed crystal in HSEsol. Its stresses are corrected for a coarse k-mesh by runs of r²SCAN."], "values": {"bulk_modulus_in_GPa": 199, "shear_modulus_in_GPa": 129, "Young's_modulus_in_GPa": 319}, "structure": {"cell": {"a": 3.946}, "sites": [["Ba", "1a", 0, 0, 0], ["Ti", "1b", 0.5, 0.5, 0.5], ["O", "3c", 0, 0.5, 0.5]], "relaxed_in": "HSEsol", "starting_structure": "a calculated one from the Materials Project"}, "notes_on_the_results": {"notes": ["Elastic constants in GPa (atoms relaxed under strains of about 1%): C₁₁ = 348, C₁₂ = 124, C₄₄ = 143.", "A polycrystal, by Hill's mean: bulk modulus 199 GPa, shear modulus 129 GPa, Young's modulus 319 GPa, Poisson's ratio 0.23.", "Held at the hybrid's lattice and not its own, and with its atoms relaxed, r²SCAN gives a bulk modulus of 212 GPa and a shear modulus of 132 GPa."]}, "run_times": {"this_calculation": ["r²SCAN relaxation in a fixed cell for the elastic constants, 3 runs (5 atoms, 500 k-points, 1 step): 3 to 7 s each on 4 vCPUs (Intel Xeon), summing to 16 s.", "HSEsol relaxation in a fixed cell for the elastic constants, 2 runs (5 atoms, 5×5×5 k-mesh, 1 step): 12 s each on 16 vCPUs (AMD EPYC).", "r²SCAN single point for the elastic constants, 4 runs (5 atoms): from 2 s (5×5×5 k-mesh) to 3 s (500 k-points) on 4 vCPUs (Intel Xeon), summing to 10 s.", "Together these used 8.1 vCPU-minutes."]}}